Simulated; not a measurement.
{"formula": "Ba2CaF6", "space_group": "Immm", "property": "point defect", "of": {"defect": "F vacancy", "site": ["F", "4h", 0, 0.278, 0.5]}, "method": {"name": "HSE06 supercell at one k-point, with the atoms held where r²SCAN left them after a search in PBEsol, and corrected for its size", "program": "VASP 6.6.1, with our DFT code for the band gap and the permittivities, and pydefect 0.10.1 for the correction", "known_error": "Seven anion vacancies' levels were 0.5 eV from measured ones on average."}, "notes": ["Charges from +1 to −3 were calculated, in a supercell of 72 atoms whose images lie 10.3 Å apart. There, at one mean-value k-point, away from Γ, VASP relaxed twelve defect structures with PBEsol, and then, with r²SCAN, the best at each charge that the defect held. A relaxation stops, often at its first step in the second functional, once it is predicted to gain under 4 meV more in the first or 8 meV in the second, and that gain is counted. One that runs out of steps may have up to 50 meV left. The size correction (after Kumagai and Oba) uses a static permittivity of 7.6 to 11.1 by axis. Of two sites it is on the one that is lowest at a charge of +1, by 0.40 eV in PBEsol. Its other charges were started only there, and on another site its levels may differ.", "The study in r²SCAN has these doubts. A charge more negative than −1 would be unusual for this defect, and isn't counted. Its last electrons may be trapped on the host's atoms beside it. Whether a charge more negative than −1 is stable isn't known, since that turns on an energy that this method can't give. The hybrid ran only on its structures, so a level beside a charge of −2 isn't settled here either.", "The remaining notes are on the crystal's structure and ground state.", "The gap of a halide in r²SCAN is typically 25 to 35% too narrow, by our tests."], "caution": "Some of these results are doubtful; see the notes after them.", "structure": {"cell": {"a": 4.219, "b": 5.993, "c": 12.493}, "sites": [["Ba", "4i", 0, 0, 0.3368], ["Ca", "2a", 0, 0, 0], ["F", "4h", 0, 0.278, 0.5], ["F", "8l", 0, 0.2347, 0.1536]], "relaxed_in": "r²SCAN", "starting_structure": "a calculated one from the Alexandria database"}, "values": {"host_band_gap_eV": 8.66, "stable_charges": [1, 0, -1], "further_charges_may_be_stable": true, "transition_levels": [{"charges": "+1/0", "above_valence_band_eV": 7.47, "below_conduction_band_eV": 1.19}, {"charges": "0/-1", "above_valence_band_eV": 8.31, "below_conduction_band_eV": 0.34}]}, "ground_state": {"method": "r²SCAN", "program": "our DFT code", "energy_above_hull_meV_per_atom": 43, "magnetic_order": "none"}, "notes_on_the_results": {"notes": ["VASP then ran HSE06 on five of the defect's structures and on the perfect cell, with the atoms held. Those are the states that were stable in r²SCAN or might become so, and the hybrid hasn't tested any other charge. The valence-band top is the perfect cell's highest level, moved by r²SCAN's step from its k-point to the true top, and the gap of 8.7 eV is HSE06's by our DFT code.", "As the Fermi level rises through the gap, the defect's charge goes from +1 to 0, then −1. (+1/0) lies 7.47 eV above the valence-band top and 1.19 eV below the conduction-band bottom. (0/−1) lies 8.31 eV above the valence-band top and 0.34 eV below the conduction-band bottom.", "Counting from the valence-band top, the study from r²SCAN's energies, in the same gap, has (+1/0) at 7.36 eV; (0/−1) at 8.28 eV; (−1/−2) at 8.54 eV. Not all of that study's levels are settled.", "At a charge of +1, its 2 nearest Ca (at first 2.49 Å away) move about 0.25 Å outwards, its 2 nearest Ba (at first 2.63 Å away) move about 0.1 Å outwards, and its 5 nearest F (at first 2.66 to 2.85 Å away) move about 0.25 Å inwards. At a charge of 0, with one unpaired electron and 56% of the atoms' spin on two Ba, its 2 nearest Ca (at first 2.49 Å away) move about 0.1 Å outwards, its 2 nearest Ba (at first 2.63 Å away) move by under 0.05 Å on average, and its 5 nearest F (at first 2.66 to 2.85 Å away) move by under 0.05 Å on average. At a charge of −1, its 2 nearest Ca (at first 2.49 Å away) move by under 0.05 Å on average, its 2 nearest Ba (at first 2.63 Å away) move about 0.05 Å inwards, and its 5 nearest F (at first 2.66 to 2.85 Å away) move about 0.1 Å outwards.", "In the study in r²SCAN, the last electron at a charge of −1 is bound hardly more deeply, if at all, than one that traps itself in the perfect crystal, which gains perhaps 0.68 eV with its self-interaction avoided. So it may belong or pass to the host, and that charge may not be stable. HSE06 often makes so wide a gap too narrow, by a few tenths of an eV or, in the widest, by over 2 eV, so levels may lie further from one edge or both than is given, and one just inside the true gap may be missed."]}, "run_times": {"this_property": ["Our DFT code, r²SCAN single point (9 atoms, 64 k-points): 6 s on 4 vCPUs (Intel Xeon).", "Our DFT code, HSE06 single point with band energies (9 atoms, 48 k-points, bands at 5 k-points): 29 s on 16 vCPUs (AMD EPYC).", "Our DFT code, r²SCAN single point with band energies (9 atoms, 135 k-points, bands at 4 k-points): 9 s on 4 vCPUs (Intel Xeon).", "Our DFT code, r²SCAN DFPT Γ-point phonons, permittivity and Born charges with their ground state (9 atoms, 64 k-points, further k-points of its own for the field's response): 17 s on 16 vCPUs (AMD EPYC).", "pydefect, finite-size charge corrections, 18 runs: 2 to 3 s each on 4 vCPUs, summing to 41 s.", "Its runs, timed or not, include those on the perfect crystal, and the semilocal search for the defect's structures."]}}